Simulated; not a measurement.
{"formula": "Cs2TlNpCl6", "space_group": "Pmmn", "property": "Mössbauer parameters", "of": {"nucleus": "237Np"}, "method": {"name": "r²SCAN", "program": "dft", "known_error": "In our tests its isomer shifts missed 6 measured ones by 6 mm/s on average, of a range of 92."}, "notes": ["The parameters are for atoms at rest. They are calculated with harder PAW data than usual. Velocities are for the γ ray of 59.54 keV. They are calculated without the U, on the structure and in the magnetic order that r²SCAN+U gave. The coupling is eQVzz, for the ground level's tabulated quadrupole moment Q of +3886 mb (Stone, IAEA, INDC(NDS)-0833, 2021).", "The isomer shift is against NpAl₂, from the density at the nucleus by a straight line that is fitted to the measured shifts of 6 sites. So few sites, of which only one is in a metal, make the known error itself unsure. The one of Np(VI) was missed by 16 mm/s when it was left out of the fit. We haven't compared this nucleus's calculated couplings with measured ones.", "Spin–orbit coupling is left out, which can move the gradients at and beside Tl and Np. In our tests it moved some heavy elements' by next to nothing, and Bi's in Bi₂Se₃ by over half.", "The gradients are those of the magnetic state, whose order, uneven filling of the orbitals or slight distortion can give a site a gradient or an asymmetry that the structure's symmetry forbids.", "The remaining notes are on the crystal's structure and ground state.", "The ground state's moments on neptunium are the spins alone, without the orbital moments that spin–orbit coupling brings. The real moments on neptunium, and their order, may be quite different, or they may vanish.", "With spin–orbit coupling a gap in r²SCAN+U is usually too narrow, so it needn't be nearer the real one than the gap without.", "r²SCAN+U can choose the wrong magnetic order, or give one to a crystal that really has none."], "caution": "The crystal's structure or ground state is in some doubt; see the notes after the results.", "values": {"sites": {"Np": {"isomer_shift_mm_per_s": 29, "quadrupole_coupling_mm_per_s": null}}}, "structure": {"origin_choice": 2, "cell": {"a": 7.882, "b": 11.533, "c": 8.688}, "sites": [["Cs", "4e", 0.25, 0.0309, 0.1978], ["Tl", "2a", 0.25, 0.25, 0.7104], ["Np", "2b", 0.25, 0.75, 0.7855], ["Cl", "4e", 0.25, 0.512, 0.796], ["Cl", "4f", 0.0117, 0.25, 0.4193], ["Cl", "4f", 0.5072, 0.25, 0.9858]], "relaxed_in": "r²SCAN+U (U = 1 eV on Np)", "starting_structure": "a calculated one from the Alexandria database"}, "ground_state": {"method": "r²SCAN+U", "program": "dft", "energy_above_hull_meV_per_atom": 34, "magnetic_order": "ferromagnetic", "kind_of_order_is_decided_in_this_method": false}, "notes_on_the_results": {"notes": ["At Np the calculation gives a quadrupole coupling eQVzz of −16.60 mm/s, from Vzz = −8.48 along a and η = 0.77, with Vzz in 10²¹ V/m².", "No quadrupole coupling is given as a value, since the f shell may be partly filled, and this calculation can't be relied on for which of its orbitals are filled.", "No hyperfine field is given, since at Np it usually comes mostly from the 5f electrons' orbital moment, which needs spin–orbit coupling.", "The remaining notes are on the crystal's structure and ground state.", "The magnetic order is undecided, since the lowest states are too close to rank with confidence. The spins lie 7.9 Å or more apart and hardly couple, so they would be paramagnetic at all but the lowest temperatures.", "The electrons with a U may settle in several states, and this is the lowest that a search found in this cell."]}, "run_times": {"this_property": ["r²SCAN single point (20 atoms, 18 k-points, spin-polarised): 94 s on 4 vCPUs (Intel Xeon).", "r²SCAN single point (20 atoms, 72 k-points, spin-polarised): 68 s on 16 vCPUs (Intel Xeon).", "r²SCAN single point with electric field gradients (20 atoms, 72 k-points, spin-polarised, 800 eV cutoff): 2.5 min on 16 vCPUs (Intel Xeon).", "Together these used 64 vCPU-minutes."]}}